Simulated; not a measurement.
{"formula": "KEr(SeO4)2", "space_group": "P-3", "property": "electric field gradients and quadrupole couplings", "method": {"name": "r²SCAN", "program": "our DFT code", "known_error": "In our tests on 74 crystals, 83 quadrupole couplings of various elements lay typically 10% from the measured ones, and within 25% four times in five, though small ones can be far off."}, "notes": ["The gradients are for atoms at rest. Vzz is the tensor's principal value of largest size. A coupling is the size of eQVzz/h, for the isotope's tabulated quadrupole moment Q (Stone, IAEA, INDC(NDS)-0833, 2021). A site's number counts its element's sites in the structure's order.", "Any hyperfine field from the 4f moments of Er is left out.", "The remaining notes are on the crystal's structure and ground state.", "Er is calculated as trivalent, with its 4f electrons held in the core, so their moment and levels are left out. Its PAW file is pslibrary's, regenerated with an added f projector that was set by agreement with VASP.", "The gap in r²SCAN is usually too narrow, but the 4f levels that are left out, above all Pr's and Tb's, can really lie inside a wide gap, and make the real one narrower still."], "structure": {"cell": {"a": 5.403, "c": 7.873}, "sites": [["K", "1a", 0, 0, 0], ["Er", "1b", 0, 0, 0.5], ["Se", "2d", "1/3", "2/3", 0.2506], ["O", "2d", "1/3", "2/3", 0.046], ["O", "6g", 0.0865, 0.3536, 0.325]], "relaxed_in": "r²SCAN", "starting_structure": "a calculated one from the Alexandria database"}, "values": {"sites": {"K": {"Vzz_1e21_V_per_m2": 0.43, "asymmetry": 0.0, "Vzz_axis": "along c", "isotope": "39K", "quadrupole_coupling_size_MHz": 0.628, "highest_NQR_line_MHz": 0.314}, "Er": {"Vzz_1e21_V_per_m2": null}, "Se": {"Vzz_1e21_V_per_m2": -7.23, "asymmetry": 0.0}, "O1": {"Vzz_1e21_V_per_m2": 18.4, "asymmetry": 0.0, "isotope": "17O", "quadrupole_coupling_size_MHz": 11.4, "highest_NQR_line_MHz": 3.41}, "O2": {"Vzz_1e21_V_per_m2": 16.6, "asymmetry": 0.01, "isotope": "17O", "quadrupole_coupling_size_MHz": 10.3, "highest_NQR_line_MHz": 3.08}}}, "ground_state": {"method": "r²SCAN", "program": "our DFT code", "energy_above_hull_meV_per_atom": 0, "magnetic_order_without_4f_moments": "none"}, "notes_on_the_results": {"notes": ["In 10²¹ V/m², Vzz comes out as −7.85 (asymmetry 0.00) at Er. That isn't given as a value, since the 4f electrons are frozen as a round shell, which leaves out their own gradient."]}, "run_times": {"this_property": ["Our DFT code, r²SCAN single point with electric field gradients (12 atoms, 192 k-points): 24 s on 4 vCPUs (Intel Xeon)."]}}